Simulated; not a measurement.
{"step": "C2H6* → C2H5* + H*", "face": "ε-TaN(10-11)", "about": "Part of a network of reactions for the thermal atomic layer deposition of TaN on itself. The slab was cut from the crystal at rev-vdW-DF2's lattice (a = 5.210, c = 2.913 Å), and is 9.2 Å thick, with its lowest 58% of atoms held and N outermost. In rev-vdW-DF2 it had the lowest surface energy of 12 endings with the film's own formula, of 4 low-index faces that aren't polar, each in its smallest cell. In rev-vdW-DF2's tests of this slab with Cl, CO and an adatom, a finer k-mesh than the energies' moved an energy of adsorption by up to 0.02 eV (0.7%), a wider cell (where the site was the same) by 0.006 eV (0.3%), and more held layers by 0.03 eV (1.1%), where the percentages are of those energies' mean size. Vibrations are taken on a rigid slab, so by the reduced mass the stretch of a bond to one of its N, other than H's, can be a quarter or more too low. The film is taken to be this form of the crystal, though it may grow in another, or be amorphous.", "method": "Plane-wave PAW DFT in our DFT code. rev-vdW-DF2 made the structures and vibrations, from starts that learned potentials proposed, and r²SCAN+rVV10, optB88-vdW and RPBE are single points on those structures. optB88-vdW is close kin to rev-vdW-DF2, so their agreement shows little, and RPBE has no dispersion, so it binds large fragments too weakly. A star marks what is adsorbed. Each fragment is alone in its cell on a clean face, where a film that grows is crowded and rough. Energies are electronic, with no zero-point energy unless they say so. The slab is Ta48N48, with its lowest 56 atoms held, in a cell of 1.12 nm² by 27.5 Å, with a dipole correction. Its k-mesh is 2×2 shifted for structures and 3×3 shifted for energies, which are extrapolated from a Gaussian smearing of 0.2 eV. Each energy had a search for lower electronic states. rev-vdW-DF2's also tested for a magnet, and the other methods have spin only where it found one. Wavenumbers are with the slab held still, so by the reduced mass the stretch of a bond to one of its atoms is too low, by up to about half where that atom is much the lighter. Reactants and products are each at their lowest found, and apart, from runs that aren't among those timed here. Free molecules and solids were relaxed in rev-vdW-DF2 too, in cells and meshes of their own, and each method has one cutoff for them and the slab. Atoms count as bonded within 1.22 times the sum of their covalent radii plus 0.1 Å, and hollows of different stacking aren't told apart.", "search": "The learned potential PET-MAD began 18 scans and 40 guesses with the bonds half made, and refined the lowest, which it also tried at 24 other places. Another learned potential climbed from 32 copies of the lowest tops. DFT tried 4 of the lowest paths, and a lower one may exist. Moves between sites and conformers are taken to be faster than the step. One calculator jumped between all these structures, which is the likely cause of any warning on its trajectory's energy.", "known_errors": ["Against 15 barriers of small molecules on Ru, Rh, Ir and NiAl, derived from measurements (three are those of functionals that match molecular beams, one of them RPBE), the mean absolute error was 0.41 eV (46% of the mean size) in rev-vdW-DF2, 0.50 (55%) in r²SCAN+rVV10, 0.35 (39%) in optB88-vdW and 0.16 (18%) in RPBE. On average rev-vdW-DF2 put the 7 from the gas 0.56 eV (77%) too low, the 5 splittings on the surface 0.29 eV (31%) too low and the 3 recombinations 0.28 eV (22%) too high. In rev-vdW-DF2, 29 differences between them of over 0.2 eV (0.87 on average) were 58% off, and 86% had the right sign. So rev-vdW-DF2 missed our pass mark (0.2 eV and 25%, with differences under 50% off and 85% right in sign). RPBE met it. Trends between faces are barely tested. No measured case had a halogen, a precursor or a large ligand, or was on Mo or a silicide.", "A random 162 steps were searched again on PET-MAD alone, about three times as hard and from another seed. In rev-vdW-DF2 its top was over 0.1 eV lower (about 14% of a typical barrier) in 24, and that much higher in 11. Only 10 of the lower ones were converged saddles that lead to the products, and those were at most 0.5 eV lower.", "As a test of the program alone, VASP made r²SCAN+rVV10 single points on the same structures for 1099 steps of smaller fragments without spin. Its barriers differed from our DFT code's by a mean 0.004 eV (0.6% of their mean size), and by at most 0.03."], "outcome": "The top is a saddle that was converged on DFT's forces, with a negative curvature along its mode. DFT relaxations from its two sides gave the structures before and after it. Those could stop at 0.05 eV/Å, so either may be a shelf and no true minimum.", "top_above_the_reactants_eV": {"rev-vdW-DF2": 0.36, "r²SCAN+rVV10": 0.35, "optB88-vdW": 0.39, "RPBE": 0.42, "range": "0.07 eV, 18% of their mean size (0.04 eV without RPBE)"}, "top_above_the_free_molecule_eV": {"rev-vdW-DF2": -0.22, "r²SCAN+rVV10": -0.34, "optB88-vdW": -0.23, "RPBE": 0.4, "range": "0.74 eV, 249% of their mean size (0.12 eV without RPBE)", "signs": "differ, but only by RPBE's"}, "reaction_energy_eV": {"rev-vdW-DF2": -0.99, "r²SCAN+rVV10": -1.09, "optB88-vdW": -0.93, "RPBE": -0.57, "range": "0.52 eV, 58% of their mean size (0.16 eV without RPBE)", "signs": "agree"}, "rates": {"about": "By transition-state theory, at kT/h over the highest in free energy of the top and the two sides, with no tunnelling, diffusion or count of equivalent paths. Where two fragments meet, a constant is per site, and is to be multiplied by both coverages. The adsorbate's atoms vibrate harmonically on a rigid slab, with imaginary modes and those under 50 cm⁻¹ raised to that, which understates the entropy of what is loosely bound.", "°C": [200, 300, 400], "forward": {"rev-vdW-DF2_zero_point_change_to_the_top_eV": -0.14, "rev-vdW-DF2_prefactor_over_the_top_at_300_°C_per_s": "3.8e+12", "log10_rate_constant_per_s": {"rev-vdW-DF2": [10.2, 10.7, 11.0], "r²SCAN+rVV10": [10.3, 10.7, 11.1], "optB88-vdW": [9.9, 10.4, 10.7], "RPBE": [9.5, 10.1, 10.5], "range": [0.8, 0.6, 0.6], "range_without_RPBE": [0.4, 0.3, 0.4]}}, "backward": {"rev-vdW-DF2_zero_point_change_to_the_top_eV": -0.04, "rev-vdW-DF2_prefactor_over_the_top_at_300_°C_per_s": "7.9e+13", "log10_rate_constant_per_s": {"rev-vdW-DF2": [-0.1, 2.4, 4.2], "r²SCAN+rVV10": [-1.1, 1.6, 3.5], "optB88-vdW": [0.1, 2.6, 4.3], "RPBE": [3.6, 5.5, 6.8], "range": [4.7, 3.9, 3.3], "range_without_RPBE": [1.2, 1.0, 0.8]}}, "from_the_gas": {"about": "Of an ideal gas that is trapped at every collision, and then either leaves or takes this step, on 15 sites a nm².", "collisions_per_site_and_s_at_10_Pa": [15000.0, 13000.0, 12000.0], "log10_chance_per_collision": {"rev-vdW-DF2": [-0.1, -0.3, -0.4], "r²SCAN+rVV10": [0.0, 0.0, -0.1], "optB88-vdW": [-0.1, -0.2, -0.4], "RPBE": [-6.0, -5.3, -4.8], "range": [6.0, 5.3, 4.7], "range_without_RPBE": [0.1, 0.3, 0.3]}}}, "in_rev-vdW-DF2": {"apart": {"C2H6*": "C to 1 Ta; H to 1 Ta", "C2H5*": "C to 2 Ta; C to 1 Ta; H to 1 Ta", "H*": "H to 2 Ta"}, "along_the_path": {"before": {"eV_against_the_top_on_the_structures_mesh": -0.37, "parting_C5–H7_Å": 1.13, "bonded": "C to 1 Ta; H to 1 Ta"}, "top": {"eV_against_the_top_on_the_structures_mesh": 0.0, "parting_C5–H7_Å": 1.45, "bonded": "C to 1 Ta; H to 1 Ta"}, "after": {"eV_against_the_top_on_the_structures_mesh": -0.98, "parting_C5–H7_Å": 2.58, "bonded": "C to 1 Ta; H to 2 Ta"}}, "at_the_top": {"bonds_to_the_slab_Å": {"C5–Ta(s)": [2.37], "H7–Ta(s)": [1.86]}, "own_bonds_Å": {"C1–H2": 1.1, "C1–H3": 1.1, "C1–H4": 1.1, "C1–C5": 1.53, "C5–H6": 1.1, "C5–H8": 1.11}, "bader_charge_e": -0.37, "bader_charges_e": {"C1": 0.04, "H2": 0.0, "H3": 0.0, "H4": -0.0, "C5": -0.29, "H6": 0.02, "H7": -0.16, "H8": 0.01}, "work_function_eV": {"clean": 4.28, "with_it": 4.04}, "d_band_centre_of_the_bonded_atoms_when_clean_eV": 0.78, "largest_move_of_a_slab_atom_Å": 0.08, "wavenumbers_cm-1": "1006i 33 70 131 208 275 340 516 834 910 978 1016 1148 1204 1359 1362 1439 1448 1799 2842 2932 2959 2995 3009", "structure_Å": "C1 0.00 0.00 2.84; H2 -0.47 0.19 3.81; H3 1.03 0.39 2.87; H4 0.06 -1.09 2.69; C5 -0.79 0.66 1.70; H6 -1.83 0.29 1.66; H7 0.02 -0.04 0.72; H8 -0.83 1.76 1.87; Ta(s) -0.27 1.33 -0.51"}}, "notes": ["No barrier was sought between the gas and its adsorbed state."], "run_times": ["a search for a fragment's poses with the learned potential PET-MAD (104 atoms): 323 s on 16 vCPUs (AMD EPYC).", "a search for a step's saddles with the learned potential PET-MAD (104 atoms): 565 s on 16 vCPUs (AMD EPYC).", "rev-vdW-DF2 search for a saddle and its ends in our DFT code, with the learned potential PET-MAD choosing the steps, 2 runs (104 atoms): 2,043 to 2,623 s each on 16 vCPUs (Intel Xeon).", "rev-vdW-DF2 relaxation of a slab in our DFT code (96 atoms): 72 s on 16 vCPUs (AMD EPYC).", "rev-vdW-DF2 single point on a slab in our DFT code, with a search for lower electronic states, 3 runs (96 to 104 atoms): 88 to 909 s each on 16 vCPUs (AMD EPYC, Intel Xeon).", "r²SCAN+rVV10 single point on a slab in our DFT code, with a search for lower electronic states, 2 runs (96 to 104 atoms): 280 to 381 s each on 16 vCPUs (AMD EPYC, Intel Xeon).", "optB88-vdW single point on a slab in our DFT code, with a search for lower electronic states, 2 runs (96 to 104 atoms): 127 to 339 s each on 16 vCPUs (Intel Xeon).", "RPBE single point on a slab in our DFT code, with a search for lower electronic states, 2 runs (96 to 104 atoms): 103 to 110 s each on 16 vCPUs (Intel Xeon).", "searches for saddles and their ends with a learned potential, and not DFT (104 atoms): 34 s on one shared H100.", "rev-vdW-DF2 force constants of an adsorbate by finite differences in our DFT code, 2 runs (104 atoms): 697 to 1,935 s each on 16 vCPUs (AMD EPYC, Intel Xeon)."]}